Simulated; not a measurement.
{"formula": "Cs3RbTl2F6", "space_group": "C2/m", "property": "orbital make-up of the electronic states", "method": {"name": "r²SCAN, with Löwdin's projections of the states", "program": "our DFT code", "known_error": "In our tests on 61 crystals, our DFT code and VASP agreed within 0.05 eV on a centre and 1 point on a share nine times in ten, but another choice of orbitals often changes a share by 10 to 60% of itself, and typically moves a centre by 0.1 eV, or by 0.3 for an early metal's d and 0.7 for a metal's p."}, "notes": ["Our DFT code projects the states on free atoms' orbitals, made orthogonal by Löwdin's method, and our own script averages over energy, so counts and shares are approximate.", "A shell's centre is the mean energy of the middle 80% of its filled states, over all its element's atoms, and its marks are the means around their 10% and 90% points. Its count includes its share of the bonds, so a formally empty shell has one too.", "What a shell has below the lowest energy that is counted, as in the 2s bands of N, O and F, is left out, so its count can be short.", "Energies are from the valence-band top, and states are counted down to −12 eV, or −17 for Cs 5p, Rb 4p and Tl 6s. A shell may have gaps between its marks, so its centre is a mean and needn't be a level. Weight in a distant band can pull a mark far out, and the centre too.", "The shares of the highest filled and the lowest empty state are means over any states that are degenerate with them. Those within 0.3 eV can differ, since a flatter band nearby can outweigh that state.", "The rest of the states lies in shells that aren't named, such as most elements' outer s, or in no orbital, as between the atoms. Most metals' empty p shells aren't projected on, so their neighbours' counts and shares take in part of that weight.", "The empty d shell of Cs isn't projected on, so the other atoms' shares take in part of that weight.", "These states are calculated without spin–orbit coupling, which would split Cs 5p, Rb 4p and Tl 6p.", "The remaining notes are on the crystal's structure and ground state.", "Without spin–orbit coupling, the gap in r²SCAN of a halide of Tl or Pb is typically about 10% too narrow.", "With spin–orbit coupling a gap in r²SCAN is usually too narrow, so it needn't be nearer the real one than the gap without."], "values": {"filled_shells": {"Cs 5p": {"electrons_per_atom": 5.9, "centre_eV": -6.43, "lower_mark_eV": -6.9, "upper_mark_eV": -5.5}, "Rb 4p": {"electrons_per_atom": 6.0, "centre_eV": -8.58, "lower_mark_eV": -8.7, "upper_mark_eV": -8.4}, "Tl 6s": {"electrons_per_atom": 1.8, "centre_eV": -2.51, "lower_mark_eV": -3.9, "upper_mark_eV": -0.1}, "Tl 6p": {"electrons_per_atom": 0.5, "centre_eV": -2.46, "lower_mark_eV": -6.2, "upper_mark_eV": -1.6}, "F 2p": {"electrons_per_atom": 5.8, "centre_eV": -1.67, "lower_mark_eV": -2.5, "upper_mark_eV": -1.0}}, "shares_within_0.3_eV_of_the_valence_band_top_percent": {"F 2p": 60, "Tl 6s": 37, "the rest": 3}, "shares_within_0.3_eV_of_the_conduction_band_bottom_percent": {"Tl 6p": 64, "F 2p": 3, "the rest": 32}, "shares_of_the_highest_filled_state_percent": {"F 2p": 59, "Tl 6s": 39, "the rest": 2}, "shares_of_the_lowest_empty_state_percent": {"Tl 6p": 63, "F 2p": 2, "the rest": 35}}, "structure": {"cell": {"a": 17.868, "b": 4.099, "c": 8.204, "beta": 103.32}, "sites": [["Cs", "2a", 0, 0, 0], ["Cs", "4i", 0.3326, 0, 0.6694], ["Rb", "2c", 0, 0, 0.5], ["Tl", "4i", 0.3338, 0, 0.1673], ["F", "4i", 0.1629, 0, 0.5913], ["F", "4i", 0.1704, 0, 0.0697], ["F", "4i", 0.4946, 0, 0.2583]], "relaxed_in": "r²SCAN", "starting_structure": "a calculated one from the Alexandria database"}, "ground_state": {"method": "r²SCAN", "program": "our DFT code", "energy_above_hull_meV_per_atom": 32, "magnetic_order": "none"}, "notes_on_the_results": {"notes": ["The highest energy at which Cs 5p holds most of the states is −5.90 eV, and the next band begins 1.90 eV above that. The highest energy at which Rb 4p holds most of the states is −8.40 eV, and the next band begins 1.25 eV above that."]}, "run_times": {"this_property": ["Our DFT code, r²SCAN single point with density of states (12 atoms, 196 k-points, 1,372-point k-mesh for the density of states): 72 s on 16 vCPUs (Intel Xeon)."]}}